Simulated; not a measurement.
{"formula": "AcCoSbO6", "space_group": "C2", "property": "relaxed structure and formation energy", "method": {"name": "r²SCAN+U (U = 2.3 eV on Co)", "program": "dft", "known_error": "On oxides and halides with a U in our tests, it missed measured formation enthalpies by 0.03 eV per atom and volumes by 1% on average."}, "notes": ["A learned potential took the relaxation's first steps, and DFT finished it. No distortion of lower symmetry was looked for, except any that an order of spins or orbitals brings, so the crystal may be unstable against one.", "The values with spin–orbit coupling rest on a further run, with no atom moved and the spins started along c. All the others leave it out.", "The hull is built from a list of measured and predicted phases of these elements, in the same method. Most of those were relaxed by a learned potential and then loosely by DFT, which in a few left the potential's cell as it was.", "The energies of the metals with a U, and of O₂, F₂ and Cl₂, each have a shift that is fitted to measured formation enthalpies.", "A label such as O1 counts that element's sites, in the structure's order.", "The crystal's structure is within 0.1 Å of space group P312.", "Our list of phases has no other structure of this formula, so none was compared.", "Actinium has no stable isotope, so this crystal is radioactive.", "Its gap is called direct or indirect in the zone of the magnetic cell, which is twice as large as the crystal's primitive cell and folds its bands.", "In our tests on oxides, the gap in r²SCAN with a U missed measured ones by 0.5 eV on average, and was about as often too wide as too narrow.", "r²SCAN+U can choose the wrong magnetic order, or give one to a crystal that really has none.", "With a U, an order of the d orbitals can distort a crystal far more than it really does."], "caution": "Some of these results are doubtful; see the notes after them.", "values": {"formation_energy_eV_per_atom": -2.105, "energy_above_hull_meV_per_atom": 31, "band_gap_eV": 1.92, "gap_is_direct": true, "least_direct_gap_eV": 1.92, "density_g_per_cm3": 6.83, "volume_Å3_per_atom": 13.6, "magnetic_order": "antiferromagnetic", "kind_of_order_is_decided_in_this_method": true, "net_moment_μB_per_formula_unit": 0.0, "formation_energy_with_spin_orbit_eV_per_atom": -2.1, "band_gap_with_spin_orbit_eV": 1.91, "dimensions_of_bonding": 3, "is_polar": false, "nearest_neighbours_Å": {"Co–O": 1.85, "Sb–O": 1.98, "Ac–O": 2.52}, "neighbours": {"Co": "6 O (2 at 1.85, 2 at 1.90 and 2 at 1.91 Å) [CoO₆ octahedron, angles 82 to 100°]", "Ac": "6 O (2 at 2.52, 2 at 2.53 and 2 at 2.55 Å) [AcO₆ octahedron, angles 84 to 99°]", "Sb": "6 O (4 at 1.98 and 2 at 2.00 Å) [SbO₆ octahedron, angles 78 to 99°]", "O1": "1 Co at 1.90 Å, 1 Sb at 1.98 Å (Co–O–Sb 100°) and 1 Ac at 2.53 Å", "O2": "1 Co at 1.85 Å, 1 Sb at 2.00 Å (Co–O–Sb 100°) and 1 Ac at 2.55 Å", "O3": "1 Co at 1.91 Å, 1 Sb at 1.98 Å (Co–O–Sb 98°) and 1 Ac at 2.52 Å"}, "shortest_distances_of_other_pairs_Å": {"Co–Sb": 2.94, "Co–Ac": 3.99, "Ac–Sb": 3.99}, "lowest_mixture_of_other_formulas": [{"formula": "AcSbO4", "space_group": "P2_1/c", "share_of_atoms": 0.667, "formation_energy_eV_per_atom": -2.694, "structure_is_by_analogy": true}, {"formula": "Co3O4", "space_group": "Fd-3m", "share_of_atoms": 0.259, "formation_energy_eV_per_atom": -1.309, "structure_is_from": "the Materials Project"}, {"formula": "O2", "share_of_atoms": 0.074}], "energy_above_that_mixture_meV_per_atom": 31}, "structure": {"cell": {"a": 5.125, "b": 8.825, "c": 5.413, "beta": 90.52}, "sites": [["Co", "2a", 0, 0, 0], ["Ac", "2b", 0, 0.6685, 0.5], ["Sb", "2a", 0, 0.3368, 0], ["O", "4c", 0.118, 0.1628, 0.2017], ["O", "4c", 0.1792, 0.8652, 0.201], ["O", "4c", 0.1996, 0.4828, 0.2036]], "relaxed_in": "r²SCAN+U (U = 2.3 eV on Co)", "before_relaxation": {"source": "a calculated one from the Alexandria database", "space_group": "P312", "cell": {"a": 5.164, "c": 5.422}, "sites": [["Co", "1a", 0, 0, 0], ["Ac", "1d", "1/3", "2/3", 0.5], ["Sb", "1e", "2/3", "1/3", 0], ["O", "6l", 0.3184, 0.0404, 0.2045]]}}, "notes_on_the_results": {"notes": ["The lowest orders that were compared lie within 1 meV per magnetic atom of each other, so in this method the crystal would order only below about 10 K, if at all, unless other pairs of spins couple more strongly.", "The crystal's relaxation began in space group P312 with 9 atoms in the primitive cell, and didn't keep that symmetry.", "Through its 6 O, Co shares edges with 3 Sb, and corners with 6 Ac. Through its 6 O, Ac shares corners with 6 Co and 6 Sb. Through its 6 O, Sb shares edges with 3 Co, and corners with 6 Ac.", "The formation energy is relative to Co's fitted energy, fcc Ac, rhombohedral Sb and O₂'s fitted energy.", "Occupations of the d shells' natural orbitals, out of 1 for each spin, with U = 2.3 eV on Co: Co, majority 1.00 × 3, 0.54, 0.52 and minority 1.00, 0.99, 0.46, 0.36, 0.20.", "The electrons with a U may settle in several states, and this is the lowest that a search found in this cell. The orbitals with a U have less symmetry than the starting structure, and the atoms were free to follow."]}, "run_times": {"relaxation_and_ground_state": ["The learned potential PET-OMat, first guess at the structure, which DFT may not use (9 atoms): 8 s on 4 vCPUs (AMD EPYC).", "r²SCAN+U single point, 25 runs: from 22 s (9 atoms, 72 k-points, light settings) to 3.2 min (18 atoms, 50 k-points, spin-polarised, light settings) on 4 vCPUs (Intel Xeon), summing to 31 min.", "r²SCAN+U single point, 9 runs (spin-polarised): from 13 s (18 atoms, 48 k-points, light settings) to 1.8 min (18 atoms, 150 k-points) on 16 vCPUs, summing to 8.3 min.", "r²SCAN+U search for the lowest filling of the orbitals, 3 runs (spin-polarised, light settings): from 44 s (18 atoms, 12 k-points) to 3.3 min (9 atoms, 3×3×3 k-mesh) on 4 vCPUs (Intel Xeon), summing to 5.5 min.", "r²SCAN+U relaxation (9 atoms, 81 k-points, spin-polarised, 9 steps): 8.2 min on 4 vCPUs (Intel Xeon).", "r²SCAN+U relaxation, 7 runs (spin-polarised): from 60 s (9 atoms, 72 k-points, 6 steps) to 19 min (18 atoms, 64 k-points, 15 steps) on 16 vCPUs (Intel Xeon), summing to 38 min.", "r²SCAN+U single point with band energies, 2 runs (18 atoms, 180 k-points, spin-polarised): 2.9 min (bands at 21 k-points) and 2.9 min (bands at 78 k-points) on 16 vCPUs (Intel Xeon).", "r²SCAN+U single point with band energies (18 atoms, 30 k-points, bands at 9 k-points, spin-polarised): 2.6 min on 4 vCPUs (Intel Xeon).", "r²SCAN+U+SOC single point with band energies (18 atoms, 30 k-points, bands at 9 k-points): 89 s on 16 vCPUs (Intel Xeon).", "Together these used 17 vCPU-hours."]}}